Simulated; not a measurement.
{"formula": "Mg3Al2Si3O12", "space_group": "Ia-3d", "property": "the elastic constants, and the bulk, shear and Young's moduli", "method": {"name": "small strains, starting from the crystal as relaxed in PBEsol", "program": "our DFT code", "run_in": "PBEsol", "as_run": ["Our DFT code strained the relaxed crystal, in PBEsol."], "in_general": "The cell is strained slightly along each independent direction, its atoms are relaxed, and the elastic constants are read from the stresses, in the ground state's own method and magnetic order. The moduli are Hill's means for a dense polycrystal at 0 K. They say how a perfect crystal gives at first, and nothing of when it yields or breaks. Our DFT code, VASP or ABINIT gives the forces and stresses, and our own scripts fit the constants to them. Outside our DFT code they also relax the atoms, and they correct VASP's stress for its cutoff."}, "notes": ["Our DFT code strained the relaxed crystal, in PBEsol."], "values": {"bulk_modulus_in_GPa": 166, "shear_modulus_in_GPa": 88, "Young's_modulus_in_GPa": 224}, "structure": {"cell": {"a": 11.467}, "sites": [["Mg", "24c", 0.125, 0, 0.25], ["Al", "16a", 0, 0, 0], ["Si", "24d", 0.375, 0, 0.25], ["O", "96h", 0.0326, 0.5513, 0.3468]], "relaxed_in": "PBEsol", "starting_structure": "a measured one from the Crystallography Open Database"}, "notes_on_the_results": {"notes": ["Elastic constants in GPa (atoms relaxed under strains of about 1%): C₁₁ = 285, C₁₂ = 107, C₄₄ = 87.2.", "A polycrystal, by Hill's mean: bulk modulus 166 GPa, shear modulus 88.0 GPa, Young's modulus 224 GPa, Poisson's ratio 0.28."]}, "run_times": {"this_calculation": ["Our DFT code, PBEsol relaxation in a fixed cell for the elastic constants, 3 runs (80 atoms, 3×3×3 k-mesh): from 8 s (3 steps) to 30 s (5 steps) on 16 vCPUs (AMD EPYC), summing to 68 s."]}}